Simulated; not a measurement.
{"material": "amorphous Sb₅₉Se₂₇Te₁₄", "family": "selector and phase-change alloys", "design": {"base": "Sb", "second": "Se", "second_percent": 27, "third": "Te", "third_percent": 14, "fourth": null, "fourth_percent": 0}, "nominal_atomic_percent": {"Sb": 59.0, "Se": 27.0, "Te": 14.0}, "method": "One cell of this glass, which learned potentials quenched from the melt and DFT then relaxed. One cell's values scatter about the glass's. The melts were cooled under a load, which was chosen to bring six trial glasses near their measured densities. So fast a quench leaves more disorder than a real glass has, and the composition may really crystallise or unmix. The cells were relaxed in r²SCAN+rVV10 at one k-point, without spin, first by VASP and then more tightly by our DFT code, which moved this cell's atoms by up to 0.05 Å. The density, the neighbours, the spectrum and HSE06's levels are our DFT code's, of the cells as it left them. The moduli, the formation energy and any dielectric constant are VASP's, of the cells as VASP had left them. A cell counts as relaxed if no force is over 0.15 eV/Å. A learned potential proposes how the ions follow a strain or a field, and directions in which it slides are pinned. That can leave one cell's modulus a fifth too high. The moduli are Voigt's averages, an upper bound. Neighbours are counted within 0.4 Å of the sum of their covalent radii but not across four-membered rings, and their means are over the atoms. The mean bond length averages each kind of bond's median. The formation energy is from the elements' crystals and molecules, whose runs had their own cutoff and k-meshes, with no correction. The electrons' responses are plain r²SCAN's. The spectrum is our DFT code's, of independent electrons on a 2×2×2 mesh, with the empty bands raised by HSE06's shift. Tauc's line is fitted where α is 100,000 to 400,000 per cm. The index is at 1550 nm, from that spectrum alone. The index leaves out the defects' absorption, below the Tauc gap or under 0.25 eV in r²SCAN. A nearly gapless cell's index can be a fifth from the others'. In plain r²SCAN this cell's gap is 0.29 eV at Γ, but 0.18 eV on the spectrum's mesh, so a gap at Γ overstates its band gap.", "check_against_measurements": {"summary": "Against measurements on chalcogenide films and glasses, this method's mean error, and its root-mean-square error in a change, were: density 3% low and 4% (32 cases, and 1 with no value); Young's modulus 14% low and 20% (32 cases); index 7% high and 11% (18 cases); dielectric constant κ 4% high and 24% (8 cases, and 2 with no value); Tauc gap 22% low and 29% (27 cases). Over amorphous materials of all sorts, they were 1% high and 2% for 50 bond lengths, and 1% high and 13% for 53 coordination numbers. Between like materials the Tauc gap did no better than predicting no change. There were too few cases to judge dielectric constant κ. No formation energy or thermal conductivity was compared. The check didn't have our DFT code's relaxation, spectra and levels, so the errors with those are untested.", "properties": {"density": {"bar": "met", "least_change_taken_as_resolved": "10%"}, "Young's modulus": {"bar": "missed, with an error in a change of 20%, against a bar of 13% and 44% for predicting no change", "least_change_taken_as_resolved": "22%"}, "refractive index": {"bar": "missed, with an error in a change of 11%, against a bar of 3.5% and 22% for predicting no change", "least_change_taken_as_resolved": "13%"}, "mean bond length": {"bar": "missed, with an error in a change of 2.7% among films, against a bar of 2% and 22% for predicting no change", "least_change_taken_as_resolved": "4%"}, "mean coordination number": {"bar": "missed, with an error in a change of 13% (15% among films), against a bar of 10% and 69% for predicting no change", "least_change_taken_as_resolved": "17%"}}, "failed": {"Tauc gap, between like materials": "an error in a change of 29%, against a bar of 9% and 24% for predicting no change"}}, "atoms_in_the_cell": {"Sb": 60, "Se": 27, "Te": 14}, "density_g_per_cm3": 5.896, "youngs_modulus_gpa": null, "mean_coordination": 2.812, "mean_bond_length_angstrom": 2.806, "formation_energy_ev_per_atom": -0.046, "refractive_index": 5.241, "tauc_gap_ev": 0.536, "bulk_modulus_gpa": null, "shear_modulus_gpa": null, "hse06_gap_between_levels_at_gamma_ev": 0.427, "failures": ["It gave no response to a field. As VASP had left it, its gap in r²SCAN is under 0.25 eV, which is too narrow for a finite field."], "structure_from_the_learned_potential": {"cubic_cell_side_angstrom": 14.474, "positions_angstrom": {"Sb": [[11.055, 9.655, 6.069], [4.399, 14.339, 1.162], [6.679, 6.681, 11.084], [11.353, 4.618, 10.905], [9.189, 0.669, 4.872], [7.579, 7.434, 0.524], [14.219, 6.37, 6.574], [9.835, 10.026, 13.735], [2.853, 13.835, 13.201], [2.353, 2.516, 7.552], [3.031, 7.039, 13.079], [8.05, 4.451, 9.524], [5.641, 7.773, 4.556], [3.183, 6.322, 8.895], [12.603, 3.203, 13.095], [14.094, 2.205, 4.823], [12.746, 8.219, 8.294], [9.898, 7.178, 5.0], [0.654, 4.632, 8.796], [1.113, 2.4, 0.787], [1.801, 3.176, 11.422], [7.274, 13.37, 14.243], [10.369, 11.455, 3.864], [1.551, 4.369, 4.826], [13.59, 6.536, 10.741], [11.538, 13.027, 11.703], [13.601, 8.707, 4.31], [3.372, 12.138, 8.204], [8.884, 1.883, 7.513], [1.183, 5.673, 2.295], [8.359, 9.816, 7.279], [1.836, 8.322, 3.362], [12.161, 14.222, 1.995], [4.867, 10.327, 5.78], [9.035, 1.806, 11.748], [11.169, 12.502, 7.778], [6.466, 4.752, 3.28], [6.073, 12.864, 9.049], [1.571, 13.711, 9.943], [8.806, 2.291, 1.14], [11.724, 13.793, 4.829], [4.972, 8.204, 1.737], [2.239, 0.816, 2.944], [12.179, 3.852, 6.271], [10.69, 0.494, 9.216], [6.123, 1.181, 8.071], [2.601, 11.42, 4.195], [10.148, 3.309, 4.18], [12.745, 7.06, 0.108], [3.065, 13.824, 5.837], [6.818, 5.935, 7.306], [0.659, 9.932, 8.145], [4.095, 10.55, 11.343], [0.121, 14.391, 14.059], [0.095, 10.149, 12.753], [12.804, 2.402, 8.748], [6.502, 12.067, 4.084], [12.583, 10.491, 2.261], [8.293, 10.139, 10.168], [11.143, 10.664, 10.03]], "Se": [[5.576, 14.233, 5.186], [14.115, 11.715, 9.838], [9.049, 7.791, 11.006], [12.394, 8.488, 12.211], [8.02, 8.743, 4.041], [5.4, 8.736, 12.733], [0.466, 8.789, 0.518], [3.976, 5.318, 11.288], [6.525, 2.331, 2.423], [6.435, 2.552, 10.313], [11.722, 11.842, 14.055], [3.28, 1.523, 9.813], [5.378, 13.064, 11.587], [4.354, 4.473, 7.516], [7.824, 4.006, 5.476], [8.648, 5.596, 2.076], [14.289, 1.387, 11.647], [10.794, 8.645, 1.328], [6.805, 5.511, 13.473], [8.65, 12.496, 7.051], [9.309, 7.001, 7.55], [8.876, 14.182, 1.662], [4.661, 11.889, 2.162], [7.83, 10.94, 0.649], [2.756, 11.163, 13.53], [7.196, 2.003, 13.581], [10.97, 1.183, 13.495]], "Te": [[3.517, 2.493, 13.681], [0.272, 12.945, 2.292], [2.339, 7.83, 6.172], [1.7, 8.585, 10.9], [12.678, 2.543, 2.336], [0.496, 5.359, 13.218], [10.437, 5.247, 13.537], [12.751, 6.081, 3.012], [8.691, 13.371, 11.613], [5.535, 8.318, 8.718], [0.102, 0.383, 7.67], [3.818, 2.884, 4.199], [0.006, 11.347, 5.73], [4.062, 5.587, 1.188]]}}, "structure_relaxed_by_dft": {"cubic_cell_side_angstrom": 14.676, "positions_angstrom": {"Sb": [[11.111, 9.991, 6.179], [4.604, 14.401, 1.104], [6.793, 6.882, 11.244], [11.571, 4.8, 11.096], [9.335, 0.717, 4.846], [7.605, 7.548, 0.568], [14.454, 6.274, 6.774], [10.057, 10.256, 13.877], [2.988, 13.971, 13.381], [2.299, 2.59, 7.745], [3.001, 7.033, 13.237], [8.139, 4.377, 9.547], [5.822, 8.092, 4.472], [3.113, 6.325, 9.084], [12.78, 3.363, 13.28], [14.262, 2.232, 4.907], [12.934, 8.15, 8.388], [9.946, 7.544, 5.003], [0.671, 4.66, 9.073], [1.342, 2.316, 0.812], [1.89, 3.231, 11.696], [7.573, 13.574, 14.428], [10.551, 11.636, 3.874], [1.592, 4.327, 4.919], [13.741, 6.777, 10.89], [11.755, 13.179, 11.808], [13.714, 8.581, 4.323], [3.229, 12.291, 8.319], [8.703, 1.918, 7.493], [1.236, 5.61, 2.359], [8.423, 10.17, 7.319], [1.763, 8.256, 3.485], [12.337, 14.457, 2.021], [4.817, 10.464, 5.791], [9.228, 1.845, 11.964], [11.364, 12.878, 7.991], [6.389, 4.705, 3.486], [5.904, 13.212, 8.964], [1.424, 13.806, 10.067], [8.801, 2.437, 1.139], [11.852, 14.009, 4.849], [4.995, 8.331, 1.71], [2.518, 0.687, 2.893], [12.353, 3.859, 6.334], [10.636, 0.682, 9.285], [5.878, 1.367, 8.211], [2.505, 11.465, 4.273], [10.347, 3.324, 4.181], [12.976, 7.263, 0.024], [2.896, 13.857, 5.915], [6.884, 6.003, 7.398], [0.666, 9.841, 8.261], [4.315, 10.7, 11.399], [0.266, 14.523, 14.34], [0.266, 10.301, 13.011], [12.891, 2.35, 8.868], [6.432, 12.262, 4.168], [12.826, 10.573, 2.34], [8.501, 10.344, 10.208], [11.331, 10.869, 10.117]], "Se": [[5.429, 14.37, 5.352], [14.449, 11.61, 10.088], [9.177, 8.002, 11.078], [12.637, 8.782, 12.362], [8.143, 9.162, 3.935], [5.673, 8.913, 12.741], [0.605, 8.863, 0.501], [4.061, 5.405, 11.421], [6.551, 2.359, 2.454], [6.493, 2.569, 10.465], [11.965, 12.027, 14.167], [3.205, 1.471, 9.922], [5.565, 13.203, 11.541], [4.307, 4.449, 7.718], [8.183, 4.026, 5.597], [8.487, 5.744, 2.262], [14.551, 1.512, 11.983], [11.022, 8.784, 1.228], [6.77, 5.718, 13.668], [8.813, 12.856, 7.395], [9.253, 7.273, 7.507], [8.99, 14.526, 1.716], [4.678, 11.976, 2.206], [8.142, 11.189, 0.716], [2.999, 11.279, 13.637], [7.295, 1.995, 13.733], [11.139, 1.353, 13.713]], "Te": [[3.705, 2.467, 13.86], [0.209, 13.119, 2.385], [2.372, 7.783, 6.25], [1.848, 8.683, 11.177], [13.022, 2.53, 2.374], [0.656, 5.347, 13.488], [10.591, 5.486, 13.673], [12.898, 6.126, 2.914], [8.922, 13.589, 11.731], [5.665, 8.279, 8.736], [14.574, 0.252, 7.872], [3.866, 2.739, 4.434], [0.022, 11.336, 5.924], [4.185, 5.642, 1.499]]}}, "structure_as_vasp_had_left_it": {"cubic_cell_side_angstrom": 14.674, "positions_angstrom": {"Sb": [[11.126, 9.967, 6.168], [4.601, 14.399, 1.095], [6.795, 6.865, 11.245], [11.559, 4.791, 11.104], [9.315, 0.718, 4.835], [7.606, 7.554, 0.564], [14.437, 6.295, 6.759], [10.049, 10.257, 13.873], [2.982, 13.969, 13.36], [2.306, 2.58, 7.736], [3.014, 7.043, 13.242], [8.153, 4.366, 9.55], [5.819, 8.083, 4.478], [3.126, 6.328, 9.079], [12.787, 3.345, 13.282], [14.235, 2.223, 4.909], [12.92, 8.173, 8.386], [9.941, 7.518, 4.994], [0.676, 4.659, 9.068], [1.331, 2.313, 0.809], [1.884, 3.241, 11.682], [7.586, 13.592, 14.441], [10.545, 11.627, 3.859], [1.577, 4.325, 4.922], [13.74, 6.769, 10.887], [11.763, 13.186, 11.806], [13.715, 8.583, 4.326], [3.239, 12.287, 8.33], [8.724, 1.917, 7.502], [1.234, 5.602, 2.345], [8.429, 10.134, 7.328], [1.771, 8.259, 3.471], [12.309, 14.452, 1.994], [4.811, 10.461, 5.801], [9.223, 1.833, 11.947], [11.367, 12.855, 7.967], [6.381, 4.713, 3.489], [5.922, 13.209, 8.974], [1.435, 13.818, 10.079], [8.807, 2.468, 1.133], [11.843, 14.01, 4.836], [4.988, 8.342, 1.711], [2.509, 0.681, 2.901], [12.332, 3.877, 6.335], [10.646, 0.656, 9.29], [5.891, 1.368, 8.207], [2.505, 11.463, 4.256], [10.33, 3.335, 4.173], [12.97, 7.256, 0.029], [2.889, 13.855, 5.918], [6.884, 5.993, 7.403], [0.671, 9.857, 8.257], [4.319, 10.687, 11.387], [0.25, 14.51, 14.329], [0.276, 10.304, 13.011], [12.876, 2.37, 8.873], [6.439, 12.263, 4.176], [12.828, 10.574, 2.322], [8.508, 10.333, 10.222], [11.348, 10.858, 10.119]], "Se": [[5.427, 14.375, 5.356], [14.452, 11.623, 10.094], [9.183, 7.989, 11.1], [12.639, 8.778, 12.364], [8.142, 9.162, 3.945], [5.661, 8.894, 12.753], [0.63, 8.855, 0.501], [4.061, 5.393, 11.423], [6.547, 2.369, 2.441], [6.494, 2.563, 10.472], [11.977, 12.016, 14.169], [3.215, 1.479, 9.93], [5.57, 13.195, 11.556], [4.317, 4.446, 7.707], [8.145, 4.027, 5.595], [8.49, 5.753, 2.266], [14.535, 1.514, 11.961], [11.014, 8.781, 1.23], [6.773, 5.705, 13.675], [8.809, 12.83, 7.383], [9.264, 7.257, 7.511], [9.004, 14.556, 1.749], [4.677, 11.973, 2.215], [8.151, 11.203, 0.736], [2.996, 11.276, 13.628], [7.293, 1.991, 13.727], [11.129, 1.343, 13.714]], "Te": [[3.706, 2.464, 13.867], [0.208, 13.119, 2.371], [2.368, 7.788, 6.25], [1.85, 8.68, 11.159], [12.989, 2.538, 2.371], [0.643, 5.359, 13.47], [10.596, 5.491, 13.694], [12.884, 6.124, 2.919], [8.923, 13.566, 11.727], [5.672, 8.296, 8.747], [14.575, 0.275, 7.874], [3.865, 2.746, 4.431], [0.015, 11.35, 5.916], [4.17, 5.645, 1.473]]}}, "notes_on_the_results": {"why_null": "Values of youngs_modulus_gpa, bulk_modulus_gpa and shear_modulus_gpa that aren't known to be sound are left out."}, "run_times": ["melt and quench on a learned NEP in LAMMPS, and an anneal on PET-MAD-S 1.6, 6 runs (99 to 101 atoms): 968 to 1,256 s each on 4 vCPUs (AMD EPYC).", "r²SCAN+rVV10 relaxation in our DFT code, 6 runs (99 to 101 atoms): 114 to 163 s each on 8 vCPUs (AMD EPYC).", "r²SCAN optical spectrum and HSE06 levels in our DFT code, 6 runs (99 to 101 atoms): 114 to 210 s each on 16 vCPUs (AMD EPYC, Intel Xeon)."]}